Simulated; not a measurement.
{"molecule": "ZnCl(NMe2)", "what": "The cross section and rate for the ionisation of chloro(dimethylamido)zinc by electrons, with its polarisability, in the gas", "formula": "C2H6ClNZn", "ligands": {"NMe2": "dimethylamido"}, "about": "Each species is calculated as one molecule in vacuum, in its lowest form found. Molecules are chosen to fill series, and some have never been made.", "series": ["The ions of MCl(NMe2), in the gas", "The ions of Zn(NMe2)X, in the gas", "The ions of ZnClX, in the gas", "The ions of ZnCl₂₋ₙ(NMe2)ₙ, in the gas"], "method": {"structure": "The lowest form found of the neutral, a singlet, from starts that the learned potential OrbMol-v2 proposed. It was relaxed in ωB97X-D3(BJ), in PySCF.", "cross_section": "The binary-encounter-Bethe (BEB) model of Kim and Rudd (Phys. Rev. A 50, 3954), a formula with no fitted constant, on the binding and kinetic energies of Hartree–Fock orbitals from PySCF 2.15.1. Those are in def2-TZVP. The level with the largest share (100%) of the orbital that ωB97X-D3(BJ)'s ion lacks is moved to ωB97M-V's vertical ionisation energy, as is any that lies above that, and the others keep Hartree–Fock's energies, which are often too deep. The rates depend strongly on those levels, so they're rougher than the peak. It's the total over all the ions that a collision gives, but leaves out excitation followed by autoionisation. Orbitals of like energies are listed together. Atoms beyond Ne have that basis uncontracted, and SBKJC core potentials, after Huo and Kim (Chem. Phys. Lett. 319, 576). Ionisation from those cores is left out.", "on_G₀W₀'s_levels": "The same sum, on ωB97X-D3(BJ)'s orbitals in that basis, with their binding energies from PySCF's G₀W₀ (density-fitted, by analytic continuation), and with no level moved. Each estimates a band of the photoelectron spectrum, without spin–orbit coupling, though beyond about 20 eV a real band often breaks up into satellites. Levels that DFT puts deeper than 40 eV only keep DFT's energies, and are marked so. A level's make-up is Löwdin's, in the free atoms' orbitals.", "dipole_and_polarisability": "ωB97M-V without its VV10 term, in PySCF, with all electrons in x2c-TZVPPall and diffuse functions. The polarisability is the electronic part alone, from the dipole in small static fields."}, "checks_against_measurements": ["On 13 measured peak cross sections of main-group molecules (etchants, CO2 and halides of Si, Ga, Ge and Sn), BEB on Hartree–Fock's levels is off by a mean of 1.54 Å² (20.6%), and it misses the limits that were set beforehand (20% in values, 50% in their differences, and 85% of those with the right sign). Its mean signed error is -9.8%, and its largest is 3.71 Å². Its differences between related molecules are 38% off, and 10 of the 11 that are clearly not zero have the right sign. On those 13, BEB on G₀W₀'s levels is off by 22.7%, and misses the limits too. On 7 more (alcohols, oxides of nitrogen and C2H2), which are too few to judge, the two are off by 12.5% and 20.6%, or 16.1% and 19.5% with a rough value for SiMe4.", "The rates, and the cross sections away from the peak, aren't checked.", "On 240 measured photoelectron bands up to 20 eV, of 50 small closed-shell molecules with no metal (matched in order), G₀W₀ is off by a mean of 0.24 eV (1.6%) and at most 1.0 eV, which passes the limit of 3% that was set beforehand. On 58 measured first bands of closed shells, many with heavy atoms, G₀W₀ is off by a mean of 0.15 eV (1.3%) and at most 0.5 eV, which passes the limit of 3% that was set beforehand. Radicals' aren't checked.", "On 16 measured polarisabilities (of hydrides, halides, three metallocenes and OsO4), ωB97M-V is off by a mean of 0.31 Å³ (3.6%), which passes the limit of 6% that was set beforehand, as do its trends. It had no case like this one, so this counts as unchecked."], "vertical_ionisation_energy_eV": {"ωB97M-V": 8.09, "PBE0-D3(BJ)": 7.95, "r²SCAN-D4": 7.86, "B2GP-PLYP-D3(BJ)": 8.1, "CCSD(T)": 8.18}, "Hartree–Fock_orbitals_[binding_eV,kinetic_eV,electrons]": [[9.1, 44.6, 2, "moved to the ionisation energy"], [12.1, 25.6, 4], [12.4, 41.1, 2], [13.6, 33.1, 2], [13.9, 34.3, 2], [14.6, 27.5, 2], [16.1, 37.6, 2], [16.7, 28.2, 2], [17.1, 35.4, 2], [21.4, 173.7, 2], [22.5, 298.8, 8], [23.3, 133.3, 2], [25.8, 38.8, 2], [28.8, 20.6, 2], [32.0, 48.1, 2], [107.0, 151.1, 6], [159.3, 79.2, 2], [306.0, 436.0, 4], [422.6, 601.9, 2]], "BEB_cross_section_Å²": {"10 eV": 0.341, "12 eV": 0.683, "15 eV": 2.0, "20 eV": 4.84, "30 eV": 8.96, "50 eV": 12.5, "70 eV": 13.4, "100 eV": 13.2, "200 eV": 10.8, "500 eV": 6.62, "1000 eV": 4.13}, "its_peak": {"eV": 78, "Å²": 13.5}, "BEB_rate_coefficient_for_Maxwellian_electrons_m³_per_s": {"kT = 2 eV": {"value": 4.5e-16, "with_the_methods'_highest_and_lowest_ionisation_energies": [4.3e-16, 5.1e-16]}, "kT = 3 eV": {"value": 3.1e-15, "with_the_methods'_highest_and_lowest_ionisation_energies": [3e-15, 3.3e-15]}, "kT = 5 eV": {"value": 1.8e-14, "with_the_methods'_highest_and_lowest_ionisation_energies": [1.8e-14, 1.9e-14]}, "kT = 10 eV": {"value": 9.2e-14, "with_the_methods'_highest_and_lowest_ionisation_energies": [9.1e-14, 9.4e-14]}}, "on_G₀W₀'s_levels": {"G₀W₀_levels_[binding_eV,kinetic_eV,electrons,make-up]": [[8.3, 48.2, 2, "73% N 2p"], [11.6, 29.4, 4, "96% Cl 3p"], [11.7, 43.7, 2, "41% N 2p"], [13.0, 43.8, 2, "67% Cl 3p"], [13.3, 34.8, 2, "52% C 2p, 33% H 1s"], [13.9, 28.2, 2, "59% C 2p, 38% H 1s"], [15.1, 49.9, 2, "46% C 2p, 27% N 2p"], [15.5, 34.4, 2, "52% C 2p, 26% H 1s"], [15.9, 64.1, 2, "43% C 2p, 21% H 1s"], [17.7, 207.8, 2, "65% Zn 3d"], [17.9, 294.6, 8, "97% Zn 3d"], [20.4, 61.5, 2, "27% H 1s, 21% C 2s"], [23.0, 38.7, 2, "48% C 2s, 32% H 1s"], [24.4, 18.3, 2, "92% Cl 3s"], [27.4, 48.4, 2, "44% N 2s, 26% C 2s"], [91.3, 150.5, 6, "100% Zn 3p", "DFT's"], [138.6, 78.8, 2, "99% Zn 3s", "DFT's"], [280.1, 435.5, 4, "99% C 1s", "DFT's"], [391.8, 601.5, 2, "100% N 1s", "DFT's"]], "BEB_cross_section_Å²": {"10 eV": 0.26, "12 eV": 0.672, "15 eV": 2.17, "20 eV": 5.23, "30 eV": 9.71, "50 eV": 13.5, "70 eV": 14.5, "100 eV": 14.3, "200 eV": 11.8, "500 eV": 7.3, "1000 eV": 4.57}, "its_peak": {"eV": 78, "Å²": 14.5}, "BEB_rate_coefficient_for_Maxwellian_electrons_m³_per_s": {"kT = 2 eV": 4.3e-16, "kT = 3 eV": 3.1e-15, "kT = 5 eV": 1.9e-14, "kT = 10 eV": 9.9e-14}, "agreement": "Its first level, at 8.34 eV, is 3% above ωB97M-V's vertical ionisation energy. Its peak is 8% above that on Hartree–Fock's levels, and its rate at kT = 3 eV is 3% above theirs."}, "in_ωB97M-V": {"dipole_moment_D": 2.14, "mean_polarisability_Å³": 11.0}, "atoms_in_ωB97X-D3(BJ)_Å": "Zn 0.000 0.000 0.000; Cl -1.496 1.464 0.015; C 2.439 -1.224 0.874; N 1.288 -1.255 -0.002; C 1.293 -2.397 -0.890; H 2.484 -2.120 1.513; H 3.381 -1.182 0.305; H 2.414 -0.352 1.533; H 1.287 -3.344 -0.328; H 0.416 -2.398 -1.542; H 2.185 -2.406 -1.535", "run_times": ["ωB97X-D3(BJ) relaxations of a neutral species, with its vibrations, and its single points in four functionals and with spin–orbit coupling, and its ions at that structure, its Hartree–Fock orbitals and its dipole in small fields, in PySCF (11 atoms): 968 s on 4 vCPUs (Intel Xeon).", "ωB97X-D3(BJ) single points of a neutral and its cation, with the neutral's Hartree–Fock orbitals and G0W0 levels, in PySCF (11 atoms): 91 s on 4 vCPUs (Intel Xeon)."]}